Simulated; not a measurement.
{"formula": "RaPa4O10", "space_group": "I4/mmm", "property": "band gap", "method": {"name": "HSE06, without phonons or spin–orbit coupling", "program": "dft", "known_error": "In our tests HSE06 left no gap in two magnets that are measured to have one of about 1 eV or more."}, "notes": ["The calculation keeps the crystal's symmetry, so it could miss a gap that needs orbitals or charges to order, or atoms to pair.", "The remaining notes are on the crystal's structure and ground state.", "Nearly all the compounds of Ra from which the hull is built are copies of like elements' compounds, so a missing competing phase is likelier than usual.", "Few compounds of Pa have been made, so a missing competing phase is likelier than usual.", "A partly filled 5f shell has several states in r²SCAN, and a calculation can end in one that is up to 0.1 eV per atom above the lowest, with another gap and another ranking of the magnetic orders.", "r²SCAN can give a metal moments that are too large, or that the real one lacks, and can choose the wrong order."], "caution": "Some of these results are doubtful; see the notes after them.", "values": {"band_gap_eV": 0.0, "sizes_of_the_largest_moments_within_atomic_spheres_μB": {"Pa": 0.64}}, "structure": {"cell": {"a": 3.853, "c": 29.13}, "sites": [["Ra", "2a", 0, 0, 0], ["Pa", "4e", 0, 0, 0.2023], ["Pa", "4e", 0, 0, 0.3948], ["O", "4d", 0, 0.5, 0.25], ["O", "8g", 0, 0.5, 0.0682], ["O", "8g", 0, 0.5, 0.1581]], "relaxed_in": "r²SCAN", "starting_structure": "a guess, made by putting other elements into another crystal's structure, with its cell estimated from like compounds, by learned potentials and a fit to DFT's volumes"}, "ground_state": {"method": "r²SCAN", "program": "dft", "energy_above_hull_meV_per_atom": 0, "band_gap_eV": 0.0, "band_gap_with_spin_orbit_eV": 0.0, "magnetic_order": "antiferromagnetic", "kind_of_order_is_decided_in_this_method": false}, "notes_on_the_results": {"notes": ["HSE06's state is the lower of two that were found with the d or f orbitals filled differently, by 2 meV per atom.", "The remaining notes are on the crystal's structure and ground state.", "The ground state's moments on protactinium are the spins alone, without the orbital moments that spin–orbit coupling brings. The real moments on protactinium, and their order, may be quite different, or they may vanish.", "The magnetic order is undecided, since the lowest states are too close to rank with confidence.", "The ground state's Fermi level lies about 0.5 eV above a gap of about 2.2 eV, with 4 electrons between them for every 30 atoms. r²SCAN puts the filled 5f levels of protactinium too high and the empty ones too low, which can close a gap. Such salts are usually insulators, so the real crystal may well have a gap.", "Spin–orbit coupling takes the ground state's density of states at the Fermi level from 0.28 to 0.51 per eV per atom. So large a change may come from a sharp peak, and is then unreliable.", "Spin–orbit coupling takes the ground state's largest spin moment from 0.52 to 0.35 μB."]}, "run_times": {"this_property": ["HSE06 single point with band energies, 2 runs (30 atoms, 25 k-points, bands at 3 k-points, spin-polarised): 13 to 15 min each on 32 vCPUs (Intel Xeon).", "PBEsol+U single point, 7 runs (30 atoms, 16 k-points, spin-polarised): 80 s to 3.2 min each on 4 vCPUs (Intel Xeon), summing to 16 min.", "PBEsol+U single point (30 atoms, 16 k-points, spin-polarised): 3.0 min on 16 vCPUs (AMD EPYC).", "PBEsol+U search for the lowest filling of the orbitals (30 atoms, 16 k-points, spin-polarised, light settings): 8.3 min on 16 vCPUs (Intel Xeon).", "Together these used 19 vCPU-hours."]}}